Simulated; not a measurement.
{"formula": "Ce2Ni3Os", "space_group": "R-3m", "property": "optical response and colour of a metal", "method": {"name": "r²SCAN", "program": "dft", "known_error": "In our tests on 21 metals, its reflectance near 633 nm missed the measured one by 4 percentage points in the median, but by 19 to 28 in copper, TiN and AuAl₂, and in an earlier test by 38 in VN."}, "notes": ["The spectrum is that of independent particles, without local fields or spin–orbit coupling. The free electrons' damping isn't calculated, but taken as 0.1 eV. The transitions between bands are smeared by 0.1 eV, and their lifetimes, which would smooth peaks and dips, are left out.", "A reflectance is a flat surface's at normal incidence, and the colour is that of its mirror reflection in daylight. They and ε are means over polarisations. The film is free-standing and has that mean ε, and the sunlight is AM1.5G. The sphere is far smaller than the wavelength, and a value for a range is a mean over photon energy. The dip is the lowest clear local minimum from 390 to 750 nm, and its place is only rough.", "Correlation, which makes the electrons of a narrow f band heavier, is left out, so the real plasma energies are probably lower. r²SCAN misplaces the f levels of Ce, so the transitions from or to them are unreliable.", "The lowest plasmon is taken as the first energy at which ε₁ rises through zero with an ε₂ under 2, or under 5 if that zero is sharp. The strongest peak of energy loss can lie far higher. Over 8 eV ε₁ often grazes zero, so the plasmon can be many eV wide, and another zero could have counted. Its energy hasn't been tested against measurement.", "The remaining notes are on the crystal's structure and ground state.", "r²SCAN leaves the 4f electron of trivalent Ce at the Fermi level, which can make an insulator a metal. A partly filled 4f shell has several states in r²SCAN, and a calculation can end in one that is up to 0.1 eV per atom above the lowest."], "values": {"unscreened_plasma_energy_of_free_electrons_eV": 3.16, "polarisation_of_plasmon_and_onset": "none, as they are those of the mean ε", "lowest_plasmon_eV": 13.67, "interband_onset_eV": null, "reflectance_percent": {"450 nm": 58, "550 nm": 64, "633 nm": 65, "650 nm": 64}, "permittivity_at_633_nm": {"ε1": -3.9, "ε2": 37}, "dip_in_reflectance": {"wavelength_nm": 410, "reflectance_percent": 56}, "interband_ε2": {"0.5 eV": 91, "0.75 eV": 70, "1 eV": 57, "1.25 eV": 46, "1.5 eV": 40, "2 eV": 35, "3 eV": 20, "5 eV": 8.9}, "plasmonic_quality_−ε1/ε2_at_633_nm": 0.1, "colour_CIELAB": {"L*": 84, "a*": -1, "b*": 5, "C*": 5}, "sunlight_absorbed_by_an_opaque_piece_percent": 36, "daylight_through_a_10_nm_film_percent": 13, "width_of_hyperbolic_range_eV": 0.0, "absorption_of_a_small_sphere_in_water_um2_per_um3": {"400 to 700 nm": 10, "700 to 1350 nm": 3.2}, "mean_interband_ε2_from_800_to_2500_nm": 58}, "structure": {"cell": {"a": 5.014, "c": 13.025}, "sites": [["Ce", "6c", 0, 0, 0.3732], ["Ni", "9d", 0.5, 0, 0.5], ["Os", "3a", 0, 0, 0]], "relaxed_in": "r²SCAN", "starting_structure": "a calculated one from the Alexandria database"}, "ground_state": {"method": "r²SCAN", "program": "dft", "energy_above_hull_meV_per_atom": 3, "magnetic_order": "none"}, "notes_on_the_results": {"notes": ["The free electrons' plasma energy is 3.16 eV (3.2 across c and 3.1 along c). The mean ε₁ first rises through zero at 0.41 eV, but with an ε₂ of 116 that is too damped to count as a plasmon. The lowest zero that is sharp, or has little loss, is the plasmon at 13.67 eV.", "The mean ε₂ of the transitions between bands is already over 1 at 0.3 eV, the lowest energy that is looked at, so no onset is given. A clear window, in which it stays under 1 just above the plasmon, is looked for only where the plasmon lies under 5 eV.", "At 633 nm, by axis, ε is −7.8 + 39i across c and 4.1 + 34i along c. Depending on the polarisation, it reflects 67% across c and 60% along c, a contrast of 7 points.", "The absorption of a small sphere of it in water has no strong, clear peak between 0.5 and 5 eV, but rises to 61 μm² per μm³ by 5 eV. The sphere's plasmon needs ε₁ near −3.5 and a small ε₂.", "From 1.22 eV to 1.64 eV, ε₁ is negative for one polarisation and positive for another, and that is the widest of several such stretches. But to count as hyperbolic it has to be larger in size than ε₂ in both, and no such range is 0.05 eV wide. Within that stretch it comes nearest at 1.44 eV, where ε is 8.5 + 42i across c and −5.8 + 37i along c."]}, "run_times": {"this_property": ["r²SCAN single point with independent-particle optics (6 atoms, 9×9×9 k-mesh, 123 bands, k·p interpolation between the k-points): 1.8 min on 4 vCPUs (Intel Xeon)."]}}